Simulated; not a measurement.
{"formula": "Nb4RhPt3", "space_group": "C2/m", "property": "surface energy and work function", "of": {"face": "(2 0 -1)", "termination": "half a plane of Pt, with Nb at 0.57 Å, Pt at 1.12 Å, Nb at 1.68 Å and Rh at 2.24 Å beneath it as cut"}, "method": {"name": "r²SCAN on a slab", "program": "dft", "known_error": "In our r²SCAN tests, work functions were 0.2 eV too low on average and up to 0.7 (37 faces of 16 crystals), and five elements' mean surface energies within 21% of measurement; compounds' are untested."}, "notes": ["The surface stress is rough: in our test on one face of a metal, it went from 0.8 to 1.9 N/m with the mesh and the thickness.", "The cut leaves half of one plane on each side, and a face that ends in a whole plane can have very different values.", "The cut breaks 34.9 Nb–Pt (2.84 to 2.86 Å), 7.0 Nb–Nb (2.79 Å), 7.0 Nb–Rh (2.84 Å) and 7.0 Pt–Pt (2.81 Å) bonds per nm², for the two new faces together.", "The slab is bare and stoichiometric. A learned potential (PET-OMat) chose its cut and starting positions, from which r²SCAN relaxed it. A reconstruction may have been missed, and no other thickness was tried.", "The values leave out spin–orbit coupling."], "structure": {"cell": {"a": 9.036, "b": 3.971, "c": 7.946, "beta": 116.09}, "sites": [["Nb", "4i", 0.2481, 0, 0.3725], ["Nb", "4i", 0.252, 0, 0.8774], ["Rh", "2a", 0, 0, 0], ["Pt", "2c", 0, 0, 0.5], ["Pt", "4i", 0.4997, 0, 0.7499]], "relaxed_in": "r²SCAN", "starting_structure": "a calculated one from the Open Quantum Materials Database", "slab": {"atoms": 48, "thickness_A": 13.4, "surface_cell": {"a": 7.48, "b": 7.94, "gamma": 105.4}}}, "values": {"surface_energy_J_per_m2": 2.77, "work_function_eV": 4.08, "tensile_surface_stress_averaged_over_directions_N_per_m": 0.8, "outer_atoms_move_out_from_slab_middle_A": {"Pt": -0.17}}, "ground_state": {"method": "r²SCAN", "program": "dft", "energy_above_hull_meV_per_atom": 0, "magnetic_order": "none"}, "notes_on_the_results": {"notes": ["Another cut of this face gives 2.8 J/m², as the mean of its two sides."]}, "run_times": {"this_property": ["The learned potential PET-OMat, first guess at the structure, which DFT may not use (8 atoms): 9 s on 4 vCPUs (AMD EPYC).", "The learned potential PET-OMat, screening and relaxations of candidate slabs, 3 runs (at most 112 atoms): from 33 s (1 face) to 2.9 min (16 faces) on 16 vCPUs (AMD EPYC), summing to 4.0 min.", "r²SCAN relaxation in a fixed cell, 5 runs (cell with vacuum): from 37 s (16 atoms, 100 k-points, 5 steps) to 4.7 min (48 atoms, 25 k-points, 5 steps) on 16 vCPUs, summing to 7.7 min.", "r²SCAN single point, 10 runs: from 19 s (16 atoms, 196 k-points, cell with vacuum) to 3.0 min (48 atoms, 56 k-points, cell with vacuum) on 16 vCPUs, summing to 9.5 min.", "Together these used 5.7 vCPU-hours.", "These runs were for 5 cuts of its faces together."]}}